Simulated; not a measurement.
{"what": "One Ar atom of 35 eV hits bare Ru(0001), along the normal, as an ion from a plasma would", "aimed_at": "a point 0.1 Å from the middle of the widest gap between the top atoms", "series": "Other records change one of the energy, the projectile, the angle, the aim and the surface.", "method": "Born–Oppenheimer dynamics on r²SCAN forces from plane-wave PAW DFT in VASP, at a cutoff of 400 eV, with the PAW files Ru_sv_GW and Ar_GW, the Γ point, Gaussian smearing of 0.2 eV and no dipole correction. Our script moved the atoms by velocity Verlet, with a varying time step. The slab was relaxed in r²SCAN, to forces of 0.02 eV/Å, and starts at rest, with no thermal or zero-point motion. The Ar arrives as a neutral atom with 35 eV far from the surface, and stands for an ion that has been neutralised on its way in. The atoms at the slab's back are on weak springs, with friction and a mass of at least 16 daltons, so that they take up the shock as a deep solid would. Atoms over 5.3 Å to the side of the first contact have a weaker friction, which takes up what would have spread sideways, unless the projectile has touched them or they're off their sites. Spin-polarised states are tried as atoms come loose, but only for H and for those with two or more unpaired electrons when free, and not always for fast ones, which can be taken out from 1 Å beyond a bond's length. If a trial's state is lower, and the atom or group that gains the moment is loose, that gets the difference back as motion, having been pulled back by too high a state. Otherwise the difference is lost. Whatever comes clear of the slab is taken out of the cell, and its energy is corrected for the rest of its way by calculating it and the slab apart. The run ends 60 fs after the last atom had 1 eV or was on its way out, or at a limit of time or steps. It goes on for up to 510 fs after the hardest collision while a halogen, or a projectile heavier than He, is driven in and most of the energy is potential, since it may then rebound. This one first stopped at 256 fs, and was continued in case a displaced atom had been slow only at its turning point. If a bond has changed, an atom other than H is over 2 Å from its place, or the slab has gained or lost an atom, it's then relaxed with its back held, which is a sudden quench.", "surface": "The slab was cut from the bulk crystal, with 5 atomic layers. The lowest 2 are held at the bulk's places. For this impact it was repeated sideways, to 2.33 times the area. The cell is Ru₁₄₀, over 176 Å², and 8.4 Å thick. Here only 28 atoms count as its back, and the rest are free.", "known_errors": "This is one trajectory, and no yield or mean. The first collision changes smoothly with the aim and the energy, but what leaves and what damage stays can change wholly with a shift of a few tenths of an Å, as a real surface's vibrations would bring. The surface is undamaged, where one under a plasma is soon disordered. The electrons stay in their ground state, so an ion's neutralisation energy and any heating of the electrons are left out. Along the part of its path that lies no more than 1 Å outside the slab, Lindhard and Scharff's formula puts the projectile's loss to them at 1.0 eV (3% of its energy), which is only a rough guide for so slow an atom. The usual cells' sizes and frictions were tested with the learned potential NEP89 and a ZBL repulsion, on 780 impacts of Ar at 25 to 75 eV on 13 surfaces, against cells of about 800 to 1,500 atoms, which for the amorphous ones were wider but no deeper. The projectile's fate was the same in 97%, and the energy that it kept differed by a mean 0.4% of the impact's. Where either cell lost an atom off its top, both lost as many in about 70%. The counts of broken bonds differed by 28% of their mean. In r²SCAN this method passed our check against measured scattering and trapping of noble gases on Pt and W, which doesn't test damage or sputtering. For Xe of 4 to 14 eV on Pt(111), the 89 of 96 trajectories that left at the measured angles lost a mean 47% of their energy, against 53% measured at 800 K (Rettner, Barker and Bethune, Phys. Rev. Lett. 67, 2183 (1991), read off a later replot). Their mean error was 11% of the loss, and 34% of its larger changes, of which 94% had the right sign. That met the mark that we had set beforehand. Of He atoms of 8, 15 and 25 eV on W(100), in a narrower cell of 64 atoms with the c(2×2) reconstruction, 0 of 32, 4 of 32, 9 of 32 weren't reflected, which a thin slab and a short run overstate, against 1%, 6%, 20% measured (van Gorkum and Kornelsen, Radiat. Eff. 52, 25 (1980)). That met the mark that we had set beforehand.", "depths": "Depths count down from the host's top, which is the highest atom of its own elements in the slab at rest, outside any loose molecule, and are negative above that. Bonds are judged by distance.", "first_atoms_near_the_line_of_flight_in_r²SCAN": [{"atom": "Ru", "depth_Å": 0.0, "off_the_line_by_Å": 1.46, "bonded_to": "9 Ru", "its_shortest_bond_Å": 2.57, "Bader_charge_e": -0.06}, {"atom": "Ru", "depth_Å": 0.0, "off_the_line_by_Å": 1.58, "bonded_to": "9 Ru", "its_shortest_bond_Å": 2.57, "Bader_charge_e": -0.06}, {"atom": "Ru", "depth_Å": 0.0, "off_the_line_by_Å": 1.63, "bonded_to": "9 Ru", "its_shortest_bond_Å": 2.57, "Bader_charge_e": -0.06}, {"atom": "Ru", "depth_Å": 2.05, "off_the_line_by_Å": 0.1, "bonded_to": "12 Ru", "its_shortest_bond_Å": 2.57, "Bader_charge_e": 0.07}], "outcome_in_r²SCAN": "The Ar is reflected, and keeps 2.24 eV (6.4% of its energy). Nothing else leaves within 620 fs. No bond is left broken or new.", "the_trajectory_in_r²SCAN": {"fs": 620, "steps": 141, "the_projectile's_greatest_depth_Å": 0.25, "its_closest_approaches_Å": {"Ru": 1.66}, "what_came_clear": [{"what": "Ar", "through": "the top", "clear_after_fs": 197, "kinetic_energy_far_away_eV": 2.24, "degrees_from_the_normal": 1, "turned_by_degrees": 179, "cost_of_the_rest_of_its_way_when_taken_out_eV": 0.04}], "greatest_kinetic_energy_of_one_of_the_slab's_atoms_eV": {"Ru": {"in_the_trajectory": 6.36, "from_a_head-on_collision_of_two_free_atoms": 28.42}}, "where_the_energy_is_at_the_end_eV": {"the_motion_of_all_that_left": 2.24, "the_motion_of_all_that_stayed": 4.99, "potential_energy": 8.46, "taken_up_by_friction": 19.21, "lost_by_the_total's_error": 0.1}, "some_steps": {"columns": ["fs", "the projectile's depth, Å", "its kinetic energy, eV", "its nearest atom, Å", "the slab's kinetic energy, eV", "the potential energy, eV"], "rows": [[1.0, -3.87, 35.04, "Ru 4.14", 0.0, -0.03], [6.0, -3.22, 34.98, "Ru 3.54", 0.0, 0.01], [11.0, -2.57, 34.62, "Ru 2.96", 0.0, 0.35], [16.1, -1.92, 33.19, "Ru 2.42", 0.01, 1.77], [21.3, -1.28, 28.23, "Ru 1.95", 0.08, 6.63], [27.5, -0.65, 14.88, "Ru 1.67", 1.68, 18.43], [41.0, 0.04, 1.75, "Ru 1.82", 17.11, 15.93], [107.2, -0.74, 1.57, "Ru 2.76", 8.79, 23.71], [129.7, -1.4, 1.96, "Ru 3.09", 8.73, 21.65], [150.2, -2.05, 2.21, "Ru 3.54", 10.92, 18.33], [189.5, -3.35, 2.29, "Ru 4.43", 6.58, 19.14], [232.4, null, null, null, 3.91, 20.48], [614.5, null, null, null, 4.69, 8.89]]}}, "the_hardest_collision": {"about": "The step with the greatest force on the projectile, before anything had left. Its potential energy counts from the slab at rest and the projectile far away, and is a single point in each method on r²SCAN's structures. ", "fs": 27.5, "depth_Å": -0.65, "nearest_atom": "Ru", "distance_Å": 1.67, "r²SCAN_force_eV_per_Å": 28.1, "the_projectile's_kinetic_energy_eV": 14.88, "potential_energy_eV": {"r²SCAN": 18.43, "r²SCAN+rVV10": 18.19, "PBEsol": 17.35, "RPBE": 19.59}, "the_methods'_spread": "2.24 eV, which is 6% of the impact's energy"}, "starting_structure": {"about": "36 atoms at and beneath the first contact, relaxed in r²SCAN. All places are in Cartesian Å, with x and y from the aim, and z from the host's top. The line of flight crosses x = y = 0 at z = 0.00.", "cell": [[9.343, -10.788, 0.0], [14.014, 2.697, 0.0], [0.0, 0.0, 22.4]], "atoms": ["Ru 1.46 -0.03 0.00", "Ru -0.87 1.31 0.00", "Ru -0.87 -1.38 0.00", "Ru 1.46 2.66 0.00", "Ru 1.46 -2.73 0.00", "Ru -3.21 -0.03 0.00", "Ru 3.80 1.31 0.00", "Ru 3.80 -1.38 0.00", "Ru -0.87 4.01 0.00", "Ru -3.21 2.66 0.00", "Ru -0.87 -4.08 0.00", "Ru -3.21 -2.73 0.00", "Ru 3.80 4.01 0.00", "Ru 1.46 5.36 0.00", "Ru 3.80 -4.08 0.00", "Ru 1.46 -5.43 0.00", "Ru -0.09 -0.03 -2.05", "Ru 2.24 1.31 -2.05", "Ru 2.24 -1.38 -2.05", "Ru -0.09 2.66 -2.05", "Ru -0.09 -2.73 -2.05", "Ru -2.43 1.31 -2.05", "Ru -2.43 -1.38 -2.05", "Ru 4.58 -0.03 -2.05", "Ru 2.24 4.01 -2.05", "Ru 2.24 -4.08 -2.05", "Ru -2.43 4.01 -2.05", "Ru -2.43 -4.08 -2.05", "Ru -4.77 -0.03 -2.05", "Ru 4.58 2.66 -2.05", "Ru 1.46 -0.03 -4.20", "Ru -0.87 1.31 -4.20", "Ru -0.87 -1.38 -4.20", "Ru 1.46 2.66 -4.20", "Ru 1.46 -2.73 -4.20", "Ru -3.21 -0.03 -4.20"]}, "run_times": ["a relaxation in VASP, with no result: 5,925 s on 32 vCPUs (AMD EPYC).", "r²SCAN relaxation in VASP (140 atoms): 9,055 s on 32 vCPUs (Intel Xeon).", "single points of a free atom or molecule in VASP, in several spin states (r²SCAN) (1 atoms): 32 s on 16 vCPUs (AMD EPYC).", "a leg of a r²SCAN trajectory in VASP, 5 runs (141 atoms): 10,176 to 12,827 s each on 32 vCPUs (AMD EPYC).", "r²SCAN relaxation in VASP, after an impact (140 atoms): 6,258 s on 32 vCPUs (AMD EPYC).", "single points in VASP (r²SCAN, r²SCAN+rVV10, PBEsol, RPBE), 2 runs (140 to 141 atoms): 2,061 to 3,000 s each on 32 vCPUs (AMD EPYC, Intel Xeon).", "single points of a free atom or molecule in VASP, in several spin states (r²SCAN, r²SCAN+rVV10, PBEsol, RPBE) (1 atoms): 54 s on 16 vCPUs (AMD EPYC).", "r²SCAN single point in VASP, with Bader's charges by critic2 (140 atoms): 2,023 s on 32 vCPUs (AMD EPYC)."]}